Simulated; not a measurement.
{"formula": "LiYI4", "space_group": "C2/m", "property": "relaxed structure and formation energy", "method": {"name": "r²SCAN+rVV10", "program": "our DFT code", "known_error": "On layered crystals in our tests, it missed measured formation enthalpies by 0.08 eV per atom and volumes by 1.9% on average. Its competing phases and elements may have used any of our builds. Put on one zero, their energies agreed within 0.13 meV per atom in nine of ten, but about one magnetic run in fifty ended in another state."}, "notes": ["The values with spin–orbit coupling rest on a further run, with no atom moved. All the others leave it out. In our tests on six compounds, our DFT code and VASP differed by 0.01 eV per atom on average in the coupling's effect on the formation energy.", "The hull is built from a list of measured and predicted phases of these elements, in the same method. Most of those were relaxed by a learned potential and then loosely by DFT, which in a few left the potential's cell as it was.", "In our tests the cohesive energies of 22 transition metals missed by 0.4 eV per atom on average, and a compound carries its elements' errors in proportion.", "A label such as I1 counts that element's sites, in the structure's order.", "The formation energy is relative to bcc Li, hcp Y (ferromagnetic in r²SCAN+rVV10, unlike the real metal; the moments lower that metal by about 40 meV per Y atom) and solid I₂.", "The gap of a halide in r²SCAN+rVV10 is typically 25 to 35% too narrow, by our tests.", "With spin–orbit coupling a gap in r²SCAN+rVV10 is usually too narrow, so it needn't be nearer the real one than the gap without."], "structure": {"cell": {"a": 15.678, "b": 4.31, "c": 7.385, "beta": 117.92}, "sites": [["Li", "2a", 0, 0, 0], ["Y", "2d", 0, 0.5, 0.5], ["I", "4i", 0.1293, 0, 0.4643], ["I", "4i", 0.3802, 0, 0.0466]], "relaxed_in": "r²SCAN+rVV10", "before_relaxation": {"source": "a calculated one from the Alexandria database", "space_group": "C2/m", "cell": {"a": 17.416, "b": 4.343, "c": 7.543, "beta": 115.44}, "sites": [["Li", "2a", 0, 0, 0], ["Y", "2d", 0, 0.5, 0.5], ["I", "4i", 0.1149, 0, 0.4531], ["I", "4i", 0.3954, 0, 0.0643]]}}, "values": {"formation_energy_eV_per_atom": -1.528, "energy_above_hull_meV_per_atom": 10, "cohesive_energy_eV_per_atom": 3.49, "band_gap_eV": 2.47, "gap_is_direct": false, "least_direct_gap_eV": 2.49, "density_g_per_cm3": 4.54, "volume_Å3_per_atom": 36.75, "magnetic_order": "none", "formation_energy_with_spin_orbit_eV_per_atom": -1.51, "band_gap_with_spin_orbit_eV": 2.19, "least_direct_gap_with_spin_orbit_eV": 2.2, "dimensions_of_bonding": 2, "is_polar": false, "nearest_neighbours_Å": {"Li–I": 2.98, "Y–I": 2.98}, "neighbours": {"Li": "6 I (4 at 2.98 and 2 at 3.06 Å) [LiI₆ octahedron]", "Y": "6 I (2 at 2.98 and 4 at 3.05 Å) [YI₆ octahedron]", "I1": "2 Y at 3.05 Å and 1 Li at 3.06 Å", "I2": "1 Y at 2.98 Å and 2 Li at 2.98 Å"}, "lowest_mixture_of_other_formulas": [{"formula": "YI3", "space_group": "R-3", "share_of_atoms": 0.667, "formation_energy_eV_per_atom": -1.624, "structure_is_from": "the Materials Project"}, {"formula": "LiI", "space_group": "Fm-3m", "share_of_atoms": 0.333, "formation_energy_eV_per_atom": -1.365, "structure_is_from": "the Materials Project"}], "energy_above_that_mixture_meV_per_atom": 10}, "notes_on_the_results": {"notes": ["DFT reaches this structure both by itself and after a learned potential has taken the relaxation's first steps. No distortion of lower symmetry was looked for, except any that an order of spins or orbitals brings, so the crystal may be unstable against one.", "Through its 6 I, Li shares edges with 2 Li and 4 Y. Through its 6 I, Y shares edges with 4 Li and 2 Y.", "The strongest bonds, judged by their lengths, form layers, and the shortest contact between those is I–I at 4.17 Å.", "Another structure of this formula, one from Alexandria in space group P2/m, is level with the crystal, and has nearly the same volume.", "No moments survive from a start with parallel spins.", "The band gap is indirect, from Γ to the zone-boundary point k = (1, 0, 0). The least direct gap lies at Γ. Here k is in the reciprocal axes of the conventional cell."]}, "run_times": {"relaxation_and_ground_state": ["The learned potential PET-MAD, first guess at the structure, which DFT may not use (6 atoms): 15 s on 4 vCPUs (AMD EPYC).", "Our DFT code, r²SCAN+rVV10 single point, 3 runs (6 atoms): from 5 s (36 k-points) to 13 s (48 k-points, spin-polarised) on 4 vCPUs (Intel Xeon), summing to 30 s.", "Our DFT code, r²SCAN+rVV10 relaxation, 3 runs (6 atoms): from 8 s (36 k-points, 2 steps) to 18 s (48 k-points, 7 steps) on 4 vCPUs (Intel Xeon), summing to 38 s.", "Our DFT code, r²SCAN+rVV10 relaxation (6 atoms, 200 k-points, 3 steps): 11 s on 16 vCPUs (Intel Xeon).", "Our DFT code, r²SCAN+rVV10 single point with band energies, 3 runs (6 atoms, 48 k-points): from 9 s (bands at 15 k-points) to 17 s (bands at 91 k-points) on 4 vCPUs (Intel Xeon), summing to 36 s.", "Our DFT code, r²SCAN+rVV10+SOC single point with band energies, 2 runs (6 atoms, 36 k-points): 8 s (bands at 10 k-points) and 9 s (with a search for the band edges over many further k-points) on 16 vCPUs (Intel Xeon).", "Together these used 15 vCPU-minutes."]}}